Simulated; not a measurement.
{"formula": "MnFe2GeH", "space_group": "P4/mmm", "property": "relaxed structure and formation energy", "method": {"name": "r²SCAN", "program": "dft", "known_error": "On magnetic metals in our tests, it missed measured formation enthalpies by 0.08 eV per atom and volumes by 2% on average. Its competing phases and elements may have used any of our builds. Put on one zero, their energies agreed within 0.13 meV per atom in nine of ten, but about one magnetic run in fifty ended in another state."}, "notes": ["A learned potential took the relaxation's first steps, and DFT finished it. No distortion of lower symmetry was looked for, except any that an order of spins or orbitals brings, so the crystal may be unstable against one.", "The hull is built from a list of measured and predicted phases of these elements, in the same method. Most of those were relaxed by a learned potential and then loosely by DFT, which in a few left the potential's cell as it was.", "In our tests the cohesive energies of 22 transition metals missed by 0.4 eV per atom on average, and a compound carries its elements' errors in proportion.", "The states at the Fermi level are averaged over about 0.1 eV.", "The formation energy leaves out zero-point energy, which matters with so much hydrogen.", "Our list of phases has no other structure of this formula, so none was compared.", "r²SCAN can give a metal moments that are too large, or that the real one lacks, and can choose the wrong order."], "values": {"formation_energy_eV_per_atom": -0.068, "energy_above_hull_meV_per_atom": 49, "cohesive_energy_eV_per_atom": 3.82, "band_gap_eV": 0.0, "states_at_fermi_level_per_eV_per_atom": 0.39, "unenhanced_sommerfeld_coefficient_mJ_per_K2_per_mol_of_atoms": 0.92, "density_g_per_cm3": 7.68, "volume_Å3_per_atom": 10.39, "magnetic_order": "ferromagnetic", "kind_of_order_is_decided_in_this_method": true, "net_moment_μB_per_formula_unit": 7.86, "dimensions_of_bonding": 3, "is_polar": false, "nearest_neighbours_Å": {"Fe–H": 1.85, "Mn–H": 1.9, "Mn–Ge": 2.62}, "neighbours": {"Mn": "2 H at 1.90 Å (180° apart), 4 Ge at 2.62 Å and 8 Fe at 2.65 Å", "Fe": "2 H at 1.85 Å (180° apart), 4 Fe at 2.62 Å, 4 Mn at 2.65 Å and 4 Ge at 2.65 Å", "Ge": "4 Mn at 2.62 Å and 8 Fe at 2.65 Å [cuboctahedron]", "H": "4 Fe at 1.85 Å and 2 Mn at 1.90 Å [HFe₄Mn₂ octahedron]"}, "shortest_distances_of_other_pairs_Å": {"Mn–Mn": 3.7, "Ge–Ge": 3.7}, "lowest_mixture_of_other_formulas": [{"formula": "MnFeGe", "space_group": "Pnma", "share_of_atoms": 0.4, "formation_energy_eV_per_atom": -0.157, "structure_is_by_analogy": true}, {"formula": "Mn2FeH6", "space_group": "Fm-3m", "share_of_atoms": 0.3, "formation_energy_eV_per_atom": -0.11, "structure_is_from": "our own calculations"}, {"formula": "Fe3Ge", "space_group": "Pm-3m", "share_of_atoms": 0.244, "formation_energy_eV_per_atom": -0.075, "structure_is_from": "the Materials Project"}, {"formula": "Fe9Ge", "space_group": "C2/m", "share_of_atoms": 0.056, "formation_energy_eV_per_atom": -0.05, "structure_is_by_analogy": true}], "energy_above_that_mixture_meV_per_atom": 49}, "structure": {"cell": {"a": 3.699, "c": 3.795}, "sites": [["Mn", "1a", 0, 0, 0], ["Fe", "2e", 0, 0.5, 0.5], ["Ge", "1c", 0.5, 0.5, 0], ["H", "1b", 0, 0, 0.5]], "relaxed_in": "r²SCAN", "before_relaxation": {"source": "a calculated one, made by putting other elements into a structure from the Materials Project or the Crystallography Open Database and relaxing it with the learned potential PET-OMat", "space_group": "P4/mmm", "cell": {"a": 3.692, "c": 3.678}, "sites": [["Mn", "1a", 0, 0, 0], ["Fe", "2e", 0, 0.5, 0.5], ["Ge", "1c", 0.5, 0.5, 0], ["H", "1b", 0, 0, 0.5]]}}, "notes_on_the_results": {"notes": ["The formation energy is relative to antiferromagnetic δ-Mn (lower in r²SCAN than its usual form), ferromagnetic bcc Fe, diamond Ge and H₂ molecules."]}, "run_times": {"relaxation_and_ground_state": ["r²SCAN single point, 18 runs: from 8 s (5 atoms, 200 k-points, spin-polarised) to 41 s (10 atoms, 800 k-points, spin-polarised) on 4 vCPUs (Intel Xeon), summing to 5.6 min.", "r²SCAN single point, 5 runs (spin-polarised): from 10 s (10 atoms, 432 k-points, light settings) to 50 s (20 atoms, 480 k-points) on 16 vCPUs (Intel Xeon), summing to 2.0 min.", "r²SCAN relaxation, 3 runs (5 atoms, spin-polarised): from 23 s (686 k-points, 6 steps) to 30 s (686 k-points, 9 steps) on 4 vCPUs (Intel Xeon), summing to 80 s.", "r²SCAN relaxation, 3 runs (spin-polarised): from 7 s (10 atoms, 7×7×7 k-mesh, 7 steps) to 37 s (20 atoms, 192 k-points, 8 steps) on 16 vCPUs, summing to 63 s.", "r²SCAN single point with band energies (5 atoms, 1,694 k-points, bands at 356 k-points, spin-polarised): 11 s on 16 vCPUs (Intel Xeon).", "Together these used 80 vCPU-minutes."]}}